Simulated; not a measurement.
{"formula": "MgAg6Ga5", "space_group": "C2/m", "property": "plasma frequency and Fermi velocity", "method": {"name": "r²SCAN", "program": "The DFT code and BoltzTraP2 26.3.1", "known_error": "In our tests on 28 metals, its plasma frequencies missed the measured ones by 13% in the median and were mostly too high, most of all in the magnets Fe and FeSn, at 1.7 and 2.6 times the measured."}, "notes": ["BoltzTraP2 interpolated the bands from 5807 irreducible k-points. The sums over the Fermi surface are at 300 K, without spin–orbit coupling. The plasma frequency is Drude's, unscreened. All electrons are taken to have one mean free path λ, which isn't calculated. Correlations that make electrons heavier are left out."], "structure": {"cell": {"a": 9.278, "b": 8.794, "c": 5.144, "beta": 101.73}, "sites": [["Mg", "2a", 0, 0, 0], ["Ag", "4i", 0.2478, 0, 0.7401], ["Ag", "8j", 0.25, 0.168, 0.2462], ["Ga", "2d", 0, 0.5, 0.5], ["Ga", "4g", 0, 0.3384, 0], ["Ga", "4h", 0, 0.1734, 0.5]], "relaxed_in": "r²SCAN", "starting_structure": "a calculated one from the Alexandria database"}, "values": {"plasma_frequency_eV": 7.05, "rms_fermi_velocity_1e5_m_per_s": 10.1, "resistivity_times_mean_free_path_1e-16_ohm_m2": 10.6, "lowest_plasma_frequency_eV": 6.28, "highest_plasma_frequency_eV": 7.67, "resistivity_times_mean_free_path_along_best_axis_1e-16_ohm_m2": 8.87, "resistivity_times_mean_free_path_along_worst_axis_1e-16_ohm_m2": 13.8}, "ground_state": {"method": "r²SCAN", "program": "dft", "energy_above_hull_meV_per_atom": 55, "magnetic_order": "none"}, "notes_on_the_results": {"notes": ["The plasma frequency is 7.67 eV along c, 7.12 along b and 6.28 normal to the bc plane, with a root mean square of 7.05. On their own k-mesh, these sums have 0.32 states per eV and atom at the Fermi level.", "The resistivity times λ is 8.87 × 10⁻¹⁶ Ω m² at 2° from c, 10.2 along b and 13.8 at 2° from the normal to the bc plane, with a harmonic mean of 10.6."]}, "run_times": {"this_property": ["r²SCAN single point with band energies, 16 runs (12 atoms, 252 k-points): from 9 s (bands at 115 k-points) to 38 s (bands at 967 k-points) on 16 vCPUs, summing to 7.1 min.", "BoltzTraP2, band interpolation and Boltzmann transport, 4 runs (12 atoms, 6 bands): from 9 s (115 irreducible k-points) to 27 s (2,147 irreducible k-points) on 4 vCPUs (AMD EPYC), summing to 63 s.", "BoltzTraP2, band interpolation and Boltzmann transport (12 atoms, 6 bands, 5,807 irreducible k-points): 1.9 min on 32 vCPUs (AMD EPYC).", "Together these used 3.0 vCPU-hours."]}}